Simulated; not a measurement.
{"formula": "SrScCu2", "space_group": "P4/mmm", "property": "orbital make-up of the electronic states", "method": {"name": "r²SCAN, with Löwdin's projections of the states", "program": "our DFT code", "known_error": "In our tests on 61 crystals, our DFT code and VASP agreed within 0.05 eV on a centre and 1 point on a share nine times in ten, but another choice of orbitals often changes a share by 10 to 60% of itself, and typically moves a centre by 0.1 eV, or by 0.3 for an early metal's d and 0.7 for a metal's p."}, "notes": ["Our DFT code projects the states on free atoms' orbitals, made orthogonal by Löwdin's method, and our own script averages over energy, so counts and shares are approximate.", "A shell's centre is the mean energy of the middle 80% of its filled states, over all its element's atoms, and its marks are the means around their 10% and 90% points. Its count includes its share of the bonds, so a formally empty shell has one too.", "Energies are from the Fermi level, and states are counted down to −12 eV, or −17 for Sc 3d. A shell may have gaps between its marks, so its centre is a mean and needn't be a level. Weight in a distant band can pull a mark far out, and the centre too.", "Densities of states are of both spins, and are converged to about 5%, except beside narrow peaks and in dips. Those at the Fermi level are averaged over about 0.1 eV, so beside a steep edge they take in its tail.", "The rest of the states lies in shells that aren't named, such as most elements' outer s, or in no orbital, as between the atoms. Most metals' empty p shells aren't projected on, so their neighbours' counts and shares take in part of that weight.", "The empty d shell of Sr is projected on for the shares, and not for the counts.", "The d shells of Sr and Sc are wide enough to take in part of the neighbours' states, so their weight in the filled states and at the Fermi level can be too high."], "values": {"filled_shells": {"Sc 3d": {"electrons_per_atom": 2.0, "centre_eV": -1.79, "lower_mark_eV": -3.9, "upper_mark_eV": -0.2}, "Cu 3d": {"electrons_per_atom": 9.8, "centre_eV": -3.14, "lower_mark_eV": -3.7, "upper_mark_eV": -2.6}}, "states_at_the_fermi_level_per_eV_per_atom": 0.91, "mean_states_per_eV_per_atom_in_ranges_from_the_fermi_level": {"−1.5 to 0 eV": 0.47, "−0.3 to 0 eV": 0.77, "0 to 0.3 eV": 0.8, "0 to 1.5 eV": 0.74}, "shares_at_the_fermi_level_percent": {"Sc 3d": 33, "Sr 4d": 30, "Cu 3d": 6, "the rest": 31}, "states_at_the_fermi_level_per_eV_per_atom_of_its_element": {"Sr 4d": 1.1, "Sc 3d": 1.21, "Cu 3d": 0.11}}, "structure": {"cell": {"a": 3.46, "c": 7.076}, "sites": [["Sr", "1a", 0, 0, 0], ["Sc", "1b", 0, 0, 0.5], ["Cu", "2h", 0.5, 0.5, 0.317]], "relaxed_in": "r²SCAN", "starting_structure": "a calculated one from the Alexandria database"}, "ground_state": {"method": "r²SCAN", "program": "our DFT code", "energy_above_hull_meV_per_atom": 120, "magnetic_order": "none"}, "notes_on_the_results": {"notes": ["Within 1.5 eV of the Fermi level the density of states, per eV and atom and averaged over about 0.1 eV, is highest (0.91) at the Fermi level. Within 1.5 eV of the Fermi level it is lowest (0.24) at −1.20 eV."]}, "run_times": {"this_property": ["Our DFT code, r²SCAN single point with density of states, 2 runs (4 atoms, 500 k-points, 3,610-point k-mesh for the density of states): 17 to 19 s each on 4 vCPUs (AMD EPYC).", "Of these, the runs added for the analysis of the shells (methods run: r²SCAN) used 68 vCPU-seconds.", "Of these, the runs added for the analysis of the Fermi level (methods run: r²SCAN) used 76 vCPU-seconds.", "A calculation may also rest on runs that weren't added for it."]}}